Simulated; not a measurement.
{"formula": "CrCl3", "space_group": "C2/m", "property": "relaxed structure and ground state", "method": {"name": "LDA", "program": "dft", "in_general": "The crystal is relaxed with density functional theory in a plane-wave PAW code, using LDA, the local density approximation, with spin. DFT starts from a learned potential's guess (PET-MAD or PET-OMat) where that lies near the starting structure, and from the starting structure too where the guess goes far. A few collinear magnetic orders are tried wherever a moment survives, and the relaxation keeps the starting symmetry unless such an order lowers it. All this is at 0 K, for perfectly ordered crystals, without zero-point energy, spin–orbit coupling, a Hubbard U or long-range dispersion forces.", "caveats": ["Its PAW files were made for PBE, and in tests two programs' LDA formation energies typically differed by 0.01 eV per atom, and by 0.02 in oxides.", "An early structure has it in P3₂12. This is the accepted one at room temperature, in C2/m."]}, "caution": "Some of these results are doubtful; see the notes after them.", "structure": {"cell": {"a": 5.767, "b": 9.978, "c": 5.929, "beta": 108.16}, "sites": [["Cr", "4g", 0, 0.1664, 0], ["Cl", "4i", 0.2247, 0, 0.2362], ["Cl", "8j", 0.2497, 0.3252, 0.2339]], "relaxed_in": "LDA", "starting_structure": "a calculated one from the Materials Project", "before_relaxation": {"space_group": "C2/m", "cell": {"a": 6, "b": 10.383, "c": 6.29, "beta": 107.49}, "sites": [["Cr", "4g", 0, 0.1667, 0], ["Cl", "4i", 0.2135, 0, 0.2234], ["Cl", "8j", 0.2481, 0.3222, 0.2224]]}}, "values": {"volume_Å3_per_atom": 20.26, "density_g_per_cm3": 3.24, "formation_energy_eV_per_atom": -1.266, "band_gap_eV": 1.55, "least_direct_gap_eV": 1.6, "magnetic_order": "antiferromagnetic", "net_spin_moment_μB_per_formula_unit": 0.0, "largest_atomic_spin_moment_μB": 2.47}, "notes_on_the_results": {"notes": ["Relaxed CrCl₃: space group C2/m, 8 atoms in the primitive cell, 20.26 Å³ per atom, 3.24 g/cm³", "Neighbours: Cr has 6 Cl (4 at 2.29 and 2 at 2.30 Å) [CrCl₆ octahedron, angles 87 to 93°]. Cl1 has 2 Cr at 2.30 Å (93° apart). Cl2 has 2 Cr at 2.29 Å (93° apart). The shortest Cr–Cr distance is 3.32 Å.", "The strongest bonds, judged by their lengths, form layers, and the shortest contact between those is Cl–Cl at 3.49 Å.", "Formation energy: −1.266 eV per atom, from bcc Cr (space group Im-3m) and Cl₂ molecules.", "Magnetism: antiferromagnetic, with no net moment. Spins are opposed in all of the Cr–Cr pairs at 3.33 Å. The spins form alternating (010) layers, 1.7 to 3.3 Å apart. The moments within atomic spheres, whose radii are about 0.4 of each atom's shortest bond and so grow with it, are Cr ±2.47 μB.", "This is the lowest state found from 16 collinear starts. On the structure relaxed from parallel spins, rougher runs with fewer k-points give the states these energies in meV per Cr, by the share of Cr–Cr pairs that are opposed: all at 3.37 Å, half at 5.89 Å and half at 5.94 Å, −5.7; all at 3.37 Å, all at 5.89 Å and none at 5.94 Å, −5.6; this order (all at 3.37 Å, none at 5.89 Å and all at 5.94 Å), −5.6; 1/3 at 3.37 Å, all at 5.89 Å and all at 5.94 Å, −3.2; parallel, 0. With each relaxed and with the full k-points, this state lies 10.5 meV per Cr below parallel spins. The order that is lowest in the list has no final run to set against this one, so the pattern of the opposed spins is in doubt. The list leaves out further states, from −2.8 up.", "Band gap (LDA): 1.55 eV, indirect, from the zone-boundary point k = (0, 1, 0) to a point near k = (0.34, 0, −0.25). The least direct gap is 1.60 eV, at the zone-boundary point k = (0.5, 0.5, 0). Here k is in the reciprocal axes of the conventional cell."], "on_the_method": {"caveats": ["The order that is lowest in the list has no final run to set against this one, so the pattern of the opposed spins is in doubt."]}}, "run_times": {"this_calculation": ["LDA single point, 23 runs: from 3 s (8 atoms, 32 k-points, light settings) to 16 s (32 atoms, 8 k-points, spin-polarised, light settings) on 4 vCPUs (AMD EPYC), summing to 2.3 min.", "LDA relaxation, 3 runs (8 atoms, spin-polarised): from 8 s (63 k-points, 2 steps) to 12 s (63 k-points, 6 steps) on 4 vCPUs (AMD EPYC), summing to 32 s.", "LDA relaxation, 2 runs (8 atoms, 252 k-points, spin-polarised, 2 steps): 8 to 10 s each on 16 vCPUs (AMD EPYC).", "LDA single point with band energies, 3 runs (8 atoms, 252 k-points, spin-polarised): from 8 s (bands at 60 k-points) to 18 s (bands at 69 k-points) on 16 vCPUs (AMD EPYC), summing to 36 s.", "Together these used 26 vCPU-minutes."]}}